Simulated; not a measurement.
{"formula": "Mg3Rh2PdSn3", "space_group": "P-62m", "property": "orbital make-up of the electronic states", "method": {"name": "r²SCAN, with Löwdin's projections of the states", "program": "our DFT code", "known_error": "In our tests on 61 crystals, our DFT code and VASP agreed within 0.05 eV on a centre and 1 point on a share nine times in ten, but another choice of orbitals often changes a share by 10 to 60% of itself, and typically moves a centre by 0.1 eV, or by 0.3 for an early metal's d and 0.7 for a metal's p."}, "notes": ["Our DFT code projects the states on free atoms' orbitals, made orthogonal by Löwdin's method, and our own script averages over energy, so counts and shares are approximate.", "A shell's centre is the mean energy of the middle 80% of its filled states, over all its element's atoms, and its marks are the means around their 10% and 90% points. Its count includes its share of the bonds, so a formally empty shell has one too.", "Energies are from the Fermi level, and states are counted down to −12 eV, or −17 for Sn 5s and Sn 5p. A shell may have gaps between its marks, so its centre is a mean and needn't be a level. Weight in a distant band can pull a mark far out, and the centre too.", "Densities of states are of both spins, and are converged to about 5%, except beside narrow peaks and in dips. Those at the Fermi level are averaged over about 0.1 eV, so beside a steep edge they take in its tail.", "The rest of the states lies in shells that aren't named, such as most elements' outer s, or in no orbital, as between the atoms. Most metals' empty p shells aren't projected on, so their neighbours' counts and shares take in part of that weight.", "These states are calculated without spin–orbit coupling, which would split Sn 5p."], "structure": {"cell": {"a": 7.477, "c": 3.32}, "sites": [["Mg", "3f", 0.2779, 0, 0], ["Rh", "2c", "1/3", "2/3", 0], ["Pd", "1b", 0, 0, 0.5], ["Sn", "3g", 0.6221, 0, 0.5]], "relaxed_in": "r²SCAN", "starting_structure": "a calculated one from the Alexandria database"}, "values": {"filled_shells": {"Rh 4d": {"electrons_per_atom": 8.6, "centre_eV": -2.45, "lower_mark_eV": -4.2, "upper_mark_eV": -1.1}, "Pd 4d": {"electrons_per_atom": 9.6, "centre_eV": -3.71, "lower_mark_eV": -4.8, "upper_mark_eV": -2.5}, "Sn 5s": {"electrons_per_atom": 1.5, "centre_eV": -7.93, "lower_mark_eV": -9.8, "upper_mark_eV": -2.9}, "Sn 5p": {"electrons_per_atom": 3.1, "centre_eV": -3.47, "lower_mark_eV": -6.4, "upper_mark_eV": -0.8}}, "states_at_the_fermi_level_per_eV_per_atom": 0.21, "mean_states_per_eV_per_atom_in_ranges_from_the_fermi_level": {"−1.5 to 0 eV": 0.46, "−0.3 to 0 eV": 0.23, "0 to 0.3 eV": 0.25, "0 to 1.5 eV": 0.33}, "shares_at_the_fermi_level_percent": {"Sn 5p": 33, "Rh 4d": 33, "Sn 5s": 9, "Pd 4d": 3, "the rest": 22}, "states_at_the_fermi_level_per_eV_per_atom_of_its_element": {"Rh 4d": 0.31, "Pd 4d": 0.061, "Sn 5s": 0.058, "Sn 5p": 0.21}}, "ground_state": {"method": "r²SCAN", "program": "our DFT code", "energy_above_hull_meV_per_atom": 67, "magnetic_order": "none"}, "notes_on_the_results": {"notes": ["Within 1.5 eV of the Fermi level the density of states, per eV and atom and averaged over about 0.1 eV, is highest (0.64) at the lower end of that range. Within 1.5 eV of the Fermi level it is lowest (0.20) at −0.05 eV."]}, "run_times": {"this_property": ["Our DFT code, r²SCAN single point with density of states (9 atoms, 396 k-points, 2,000-point k-mesh for the density of states): 13 s on 16 vCPUs (AMD EPYC)."]}}